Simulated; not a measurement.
{"formula": "Sr2MgMoO6", "space_group": "I4/m", "property": "point defect", "of": {"defect": "Al on Mg's site"}, "method": {"name": "HSE06 supercell at one k-point, with the atoms held where r²SCAN left them after a search in PBEsol, and corrected for its size", "program": "VASP 6.6.1, with our DFT code for the band gap and the permittivities, and pydefect 0.10.1 for the correction", "known_error": "Twenty donors' levels were 0.13 eV from measured ones on average, but the eight deeper than 0.1 eV were 0.3 off and the worst 1.2."}, "notes": ["Charges from +1 to −1 were calculated, in a supercell of 60 atoms whose images lie 9.6 Å apart. There, at one mean-value k-point, away from Γ, VASP relaxed nine defect structures with PBEsol, and then, with r²SCAN, the best at each charge that the defect held. A relaxation stops, often at its first step in the second functional, once it is predicted to gain under 4 meV more in the first or 8 meV in the second, and that gain is counted. One that runs out of steps may have up to 50 meV left. The size correction (after Kumagai and Oba) uses a static permittivity of 21 to 25 by axis.", "Only the nearest neighbours are listed, so longer bonds may be left out.", "In such a compound of Mo, HSE06's gap may be too wide as well as too narrow, and the levels' depths err with it.", "The remaining notes are on the crystal's structure and ground state.", "A measured crystal that otherwise matches it is reported with a distortion to a lower symmetry, which the calculated one lacks.", "The gap in r²SCAN is typically 20 to 30% too narrow, by our tests."], "caution": "Some of these results are doubtful; see the notes after them.", "structure": {"cell": {"a": 5.559, "c": 7.96}, "sites": [["Sr", "4d", 0, 0.5, 0.25], ["Mg", "2a", 0, 0, 0], ["Mo", "2b", 0, 0, 0.5], ["O", "4e", 0, 0, 0.259], ["O", "8h", 0.2239, 0.2946, 0]], "relaxed_in": "r²SCAN", "starting_structure": "a calculated one from the Materials Project"}, "values": {"host_band_gap_eV": 3.54, "stable_charges": null, "transition_levels": [{"charges": "+1/0", "above_valence_band_eV": null, "below_conduction_band_eV": null}]}, "ground_state": {"method": "r²SCAN", "program": "our DFT code", "energy_above_hull_meV_per_atom": 0, "magnetic_order": "none"}, "notes_on_the_results": {"notes": ["VASP then ran HSE06 on two of the defect's structures and on the perfect cell, with the atoms held. Those are the states that were stable in r²SCAN or might become so, and the hybrid hasn't tested any other charge. The valence-band top is the perfect cell's highest level, moved by r²SCAN's step from its k-point to the true top, and the gap of 3.5 eV is HSE06's by our DFT code.", "The study in r²SCAN has these doubts. An electron traps itself beside it by 0.47 eV, and in the perfect crystal by 0.33 eV, so the defect hardly binds it, and the energy and levels at a charge of 0 aren't counted. The hybrid ran only on its structures, so a level beside a charge of 0 isn't settled here either.", "As the Fermi level rises through the gap, the defect's charge seems to go from +1 to 0. (+1/0) isn't settled: at a charge of 0, the study in r²SCAN, with self-interaction taken out, traps its electron, and the hybrid binds it less than that study does, and by under 0.6 eV if at all, on a structure from that study. It isn't known whether the defect can turn negative.", "Counting from the valence-band top, the study from r²SCAN's energies, in the same gap, has (+1/0) at 3.07 eV. That study's energy at a charge of 0 isn't plain r²SCAN's, whose self-interaction tends to spread a carrier. The trapped electron's energy is taken from its orbital, as calculated in the same structure without that carrier. Not all of that study's levels are settled.", "At a charge of +1, it has 6 O at 1.93 to 1.97 Å, where Mg had 6 O at 2.06 Å.", "With self-interaction taken out, the study in r²SCAN traps an electron 0.47 eV from the conduction-band bottom, at a charge of 0. Methods can differ by half an eV or more on such a carrier, even on one structure.", "At a charge of −1 the extra electrons spread widely from each of the search's usual starting structures that settled in PBEsol, whose conduction band lies too low. So three distorted starting structures were relaxed again at a k-point where that band lies 0.07 eV higher. None gave a settled structure with those electrons localised in the gap. A DX centre isn't ruled out.", "These further numbers aren't settled. A state at a charge of 0 isn't counted, since a carrier is bound less than in r²SCAN with its self-interaction taken out. If it is counted, then by HSE06's own states, at +1 and 0, (+1/0) lies 0.23 eV below the conduction-band bottom.", "No starting structure put a second electron into the first one's distortion, so a state with two may lie lower than any here, which would deepen its level or add one."]}, "run_times": {"this_property": ["Our DFT code, r²SCAN single point (10 atoms, 4×4×4 k-mesh): 7 s on 4 vCPUs (AMD EPYC).", "Our DFT code, HSE06 single point with band energies (10 atoms, 4×4×4 k-mesh, bands at 3 k-points): 27 s on 16 vCPUs (AMD EPYC).", "Our DFT code, r²SCAN single point with band energies (10 atoms, 6×6×6 k-mesh, bands at 4 k-points): 8 s on 4 vCPUs (AMD EPYC).", "Our DFT code, r²SCAN DFPT Γ-point phonons, permittivity and Born charges with their ground state (10 atoms, 5×5×5 k-mesh, further k-points of its own for the field's response): 13 s on 16 vCPUs (AMD EPYC).", "pydefect, finite-size charge corrections, 15 runs: 2 to 3 s each on 4 vCPUs, summing to 33 s.", "Its runs, timed or not, include those on the perfect crystal, and the semilocal search for the defect's structures."]}}